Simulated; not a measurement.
{"formula": "MgCoH3", "space_group": "Pm-3m", "property": "band gap", "method": {"name": "HSE06, without phonons or spin–orbit coupling", "program": "dft", "known_error": "In our tests on 44 magnetic insulators of 3d metals, HSE06 missed the measured gap, mostly an edge of absorption, by 0.7 eV on average, and was usually too wide."}, "notes": ["Whether the gap is direct is judged in the zone of the magnetic cell, which is twice as large as the crystal's primitive cell and folds its bands.", "HSE06 can open a false gap in a magnetic chalcogenide, pnictide or intermetallic compound of V, Cr, Fe, Co or Ni that is really a metal, or make a real gap far too wide: in one of our tests three times the measured one.", "Excitations within a partly filled d shell can absorb light far below this gap.", "The remaining notes are on the crystal's structure and ground state.", "r²SCAN can choose the wrong magnetic order, or give one to a crystal that really has none.", "r²SCAN puts the magnetic metals Cr, Fe and Co too low in energy beside many of their compounds, so this crystal's energy above the hull may be too high."], "values": {"band_gap_eV": 3.44, "gap_type": "indirect", "least_direct_gap_eV": 3.59}, "structure": {"cell": {"a": 3.302}, "sites": [["Mg", "1a", 0, 0, 0], ["Co", "1b", 0.5, 0.5, 0.5], ["H", "3c", 0, 0.5, 0.5]], "relaxed_in": "r²SCAN", "starting_structure": "a calculated one from the Alexandria database"}, "ground_state": {"method": "r²SCAN", "program": "dft", "energy_above_hull_meV_per_atom": 44, "band_gap_eV": 1.24, "magnetic_order": "antiferromagnetic"}, "run_times": {"this_property": ["HSE06 single point with band energies (10 atoms, 5×5×5 k-mesh, bands at 3 k-points, spin-polarised): 12 s on 16 vCPUs (Intel Xeon)."]}}